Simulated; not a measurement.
{"material": "ZrNi₂Ga on AlGaN₂(000-1)", "family": "contacts to nitride semiconductors", "design": {"semiconductor": "AlGaN2", "face": "(000-1)", "contact": "ZrNi2Ga"}, "name": "ZrNi₂Ga on AlGaN₂(000-1)", "semiconductor": "AlGaN2", "semiconductor_face": "(000-1)", "contact": "ZrNi2Ga", "contact_structure": "relaxed from COD 1522464", "contact_space_group": "Fm-3m", "spin": "none, so any magnetic order is left out", "terminating_element": null, "segregated_element": null, "method": "Periodic cells of alternating semiconductor and contact, each with two interfaces and its own orientation of the contact, which takes the strain. The learned potential PET-MAD chose each cell's endings and arrangement. Our DFT code then relaxed all but the semiconductor's middle in r²SCAN (PAW, 480 eV). A barrier joins r²SCAN's Fermi level to the bulk's HSE06 band edges through the electrostatic potential in that middle, with spin–orbit coupling in the valence edge. It is the named face's, and the interface energy is the mean of that face's and the opposite one's. The interface energy is against the bulk semiconductor and the strained contact, whose strain energy is the learned potential's, at the chemical potentials given, which are in the middle of any range that is left free, and against the pure element for any added atoms. That with no reservoir has each cell at the potentials that favour it least, of those that the two crystals allow with the difference between the two mixed elements held as given. A relaxation has settled once its forces are under 0.12 eV/Å and the next step promises under 0.03 eV, or once they are under 0.35 eV/Å and two steps have gained under 0.03 eV.", "check_against_measurements": {"summary": "This method failed its comparison with measurements on such contacts. Against published electron barriers of 13 contacts on GaN and AlN, it was 1.16 eV off (root mean square), though studies of n-type and p-type layers differ by more than that among themselves. Within one study, the difference between two contacts was 1.00 eV off, which is worse than the 0.42 eV of predicting none. AlGaN₂, BN, most compounds and interface energies are unchecked. That comparison came before the search was made to favour stoichiometric faces, and a rerun of most of its cases was still worse than predicting none. The calculated gaps of GaN and AlN are 3.15 and 5.61 eV, against a measured 3.43 (Liu et al., MRS Proceedings) and 6.02 (Physical Review B 82, 075208, 2010). So these values are this method's, and aren't known to be a real contact's.", "properties": {}}, "notes": ["across this face the ordered alloy is a stack of pure planes, and each face is tried with only three of its four endings, so which parent compound's layer the contact meets, and a surplus of up to a plane, needn't be a preference", "on this polar face the barrier is rough, as the potential's slope in the semiconductor's middle is followed in a straight line to the face", "every interface is clean and at 0 K; the search lets the outer 3 to 4 Å of each crystal mix, which for a reactive metal can take up most or all of the contact, as that may be only 11 Å thick", "the search is short and can miss the lowest arrangement, and the barriers have no image lowering or band bending", "the k-mesh is shifted to leave out the zone's centre, so states at a band's very edge aren't sampled; a negative barrier means that the Fermi level lies in the band, and its size is rough", "VASP supplied the band edges' small steps from the k-mesh to the true extrema, and the spin–orbit shift", "the two mixed elements' chemical potentials differ as the energies of formation of AlN and GaN do, or as nearly as the contact allows", "in choosing the cells, any more or less N than a stoichiometric face has was priced at whichever end of the semiconductor's range of chemical potentials favours it least", "AlGaN₂ is an ordered crystal, which stands for the alloy with equal parts", "the search could add or remove outer atoms, so the element that meets the contact needn't be the one that usually ends this face"], "electron_barrier_eV": 2.18, "hole_barrier_eV": 2.01, "hse06_band_gap_eV": 4.18, "interface_energy_J_per_m2": 0.42, "interface_energy_with_no_reservoir_J_per_m2": 1.92, "values_are": "means over the cells", "cells_without_a_result": 0, "barrier_standard_error_eV": 0.19, "barrier_standard_error_is": "from the 0.27 eV by which such a contact's cells usually scatter", "chemical_potentials_against_the_elements_eV": {"Al": -2.6, "Ga": -0.65, "N": -0.65, "Zr": -0.76, "Ni": -0.38}, "cells": [{"contact_face": "(111)", "contact_strains_percent": [-2.9, -2.9], "area_angstrom2": 60.0, "formula": "Al27Ga40N61Ni24Zr17", "electron_barrier_eV": 2.18, "hole_barrier_eV": 2.01, "interface_energy_J_per_m2": 0.43, "rough_electron_barrier_at_the_opposite_face_eV": 1.58, "k_mesh": [4, 4, 1], "largest_force_eV_per_angstrom": 0.093, "relaxation_settled": true, "thickest_mixed_layer_angstrom": 0.0, "contact_atoms": 53, "contact_atoms_over_3.6_angstrom_from_the_semiconductors": 34, "structure_from_the_learned_potential": {"lattice_angstrom": [[6.291, 5.448, 0.0], [-7.864, 2.724, 0.0], [0.182, -3.239, 34.545]], "species": ["Ni", "Ni", "Ni", "Ga", "Ga", "Ga", "Ga", "Ni", "Ni", "Ni", "Ni", "Ni", "Zr", "Zr", "N", "Zr", "N", "N", "Zr", "N", "Zr", "N", "Ga", "N", "Ga", "N", "Ga", "N", "Ga", "N", "N", "N", "Ga", "N", "Ga", "Ga", "Al", "Al", "Al", "Al", "Al", "Al", "Al", "N", "N", "N", "N", "N", "N", "N", "Ga", "Ga", "Ga", "Ga", "Ga", "Ga", "Ga", "N", "N", "N", "N", "N", "N", "N", "Al", "Al", "Al", "Al", "Al", "Al", "Al", "N", "N", "N", "N", "N", "N", "N", "Ga", "Ga", "Ga", "Ga", "Ga", "Ga", "Ga", "N", "N", "N", "N", "N", "N", "N", "Al", "Al", "Al", "Al", "Al", "Al", "Al", "N", "N", "N", "N", "N", "N", "N", "Ga", "Ga", "Ga", "Ga", "Ga", "Ga", "Ga", "N", "N", "N", "N", "N", "N", "N", "Al", "Al", "Al", "Al", "Al", "Al", "N", "N", "N", "N", "N", "N", "N", "Zr", "Zr", "Zr", "Zr", "Ni", "Ni", "Ni", "Ni", "Ni", "Ga", "Ga", "Ga", "Ga", "Ni", "Ni", "Ni", "Zr", "Zr", "Zr", "Zr", "Ni", "Ni", "Ni", "Ni", "Ga", "Ga", "Ga", "Ga", "Ni", "Ni", "Ni", "Ni", "Zr", "Zr", "Zr", "Zr"], "cartesian_positions_angstrom": [[-0.927, 7.135, -13.581], [3.024, 5.718, -13.43], [-4.096, 4.404, -13.01], [0.618, 5.363, -13.004], [1.416, 1.213, -13.014], [4.607, 3.898, -13.012], [-2.481, 2.612, -12.612], [-0.161, 3.097, -12.801], [-0.927, 0.654, -12.305], [-4.76, 2.038, -12.104], [2.157, 3.524, -12.034], [-1.728, 4.916, -11.878], [-7.062, 1.939, -10.812], [3.191, 5.623, -10.841], [1.338, 6.504, -10.05], [-4.437, 4.604, -10.562], [-1.082, 0.206, -10.202], [-1.562, 5.633, -9.951], [0.328, 4.738, -10.096], [2.542, 3.753, -9.951], [-0.121, 2.046, -10.403], [-6.226, 3.716, -9.836], [-1.649, 6.207, -8.058], [-3.234, 5.38, -7.364], [2.988, 3.598, -7.985], [-1.511, 2.64, -8.889], [-6.229, 3.586, -7.914], [0.007, 5.358, -7.4], [-2.845, 3.45, -7.574], [-1.553, 8.075, -7.36], [3.185, 5.465, -7.421], [1.486, 2.66, -7.208], [-1.492, 0.72, -8.223], [-4.624, 2.698, -7.281], [1.579, 6.4, -8.012], [-0.306, 3.386, -7.396], [-4.721, 2.708, -5.361], [-3.164, 5.457, -5.409], [-1.587, 2.752, -5.294], [0.011, 5.458, -5.413], [-0.01, -0.019, -5.427], [1.59, 2.702, -5.322], [3.165, 5.461, -5.441], [-6.301, 3.601, -4.828], [3.152, 3.652, -4.848], [-3.182, 3.652, -4.795], [-1.575, 6.343, -4.863], [-1.57, 0.906, -4.843], [0.026, 3.652, -4.794], [1.585, 6.342, -4.857], [-6.291, 3.632, -2.846], [3.145, 3.632, -2.846], [-3.145, 3.632, -2.846], [-1.573, 6.356, -2.846], [-1.573, 0.908, -2.846], [0.0, 3.632, -2.846], [1.573, 6.356, -2.846], [-4.718, 2.724, -2.178], [-3.145, 5.448, -2.178], [-1.573, 2.724, -2.178], [0.0, 5.448, -2.178], [0.0, 0.0, -2.178], [1.573, 2.724, -2.178], [3.145, 5.448, -2.178], [-4.718, 2.724, -0.286], [-3.145, 5.448, -0.286], [-1.573, 2.724, -0.286], [0.0, 5.448, -0.286], [0.0, 0.0, -0.286], [1.573, 2.724, -0.286], [3.145, 5.448, -0.286], [-6.291, 3.632, 0.286], [3.145, 3.632, 0.286], [-3.145, 3.632, 0.286], [-1.573, 6.356, 0.286], [-1.573, 0.908, 0.286], [0.0, 3.632, 0.286], [1.573, 6.356, 0.286], [-6.291, 3.632, 2.252], [3.145, 3.632, 2.252], [-3.145, 3.632, 2.252], [-1.573, 6.356, 2.252], [-1.573, 0.908, 2.252], [0.0, 3.632, 2.252], [1.573, 6.356, 2.252], [-4.718, 2.724, 2.919], [-3.145, 5.448, 2.919], [-1.573, 2.724, 2.919], [0.0, 5.448, 2.919], [0.0, 0.0, 2.919], [1.573, 2.724, 2.919], [3.145, 5.448, 2.919], [-4.722, 2.73, 4.808], [-3.138, 5.452, 4.808], [-1.572, 2.718, 4.808], [-0.002, 5.451, 4.811], [0.002, -0.0, 4.815], [1.574, 2.72, 4.808], [3.149, 5.45, 4.809], [-6.287, 3.636, 5.393], [3.145, 3.629, 5.392], [-3.146, 3.632, 5.385], [-1.57, 6.352, 5.39], [-1.577, 0.907, 5.386], [-0.0, 3.631, 5.392], [1.575, 6.36, 5.394], [-3.146, 3.634, 7.322], [1.588, 6.372, 7.34], [3.141, 3.613, 7.336], [-0.01, 3.638, 7.337], [-1.561, 6.415, 7.36], [-6.346, 3.618, 7.365], [-1.528, 0.865, 7.351], [-1.573, 8.174, 8.044], [-3.127, 5.446, 8.01], [-4.724, 2.752, 8.025], [0.013, 5.459, 8.008], [-1.588, 2.705, 7.998], [3.149, 5.432, 8.012], [1.557, 2.729, 8.034], [-3.11, 5.455, 9.857], [-4.741, 2.796, 9.877], [-1.593, 2.662, 9.838], [0.072, 5.504, 9.855], [3.167, 5.352, 9.86], [1.502, 2.755, 9.894], [1.625, 6.406, 10.482], [-0.076, 3.656, 10.49], [3.157, 3.562, 10.509], [-3.117, 3.637, 10.574], [-1.53, 6.139, 10.699], [-6.1, 3.797, 10.774], [-1.787, 0.981, 10.722], [-1.568, 8.175, 11.353], [-4.81, 4.955, 12.294], [-3.44, 1.502, 12.169], [-1.286, 4.446, 12.106], [0.035, 6.241, 13.577], [3.916, 4.858, 13.52], [0.86, 2.158, 13.633], [-3.169, 3.543, 13.703], [-1.559, 8.047, 13.987], [1.63, 4.397, 14.092], [-1.486, 1.73, 14.249], [-5.504, 3.055, 14.458], [-2.414, 5.811, 14.426], [3.14, 2.595, 15.177], [-0.733, 4.0, 14.6], [2.378, 6.678, 14.714], [0.686, 2.172, 16.142], [-2.98, 3.416, 16.185], [3.996, 5.009, 16.025], [0.031, 6.148, 16.053], [-2.346, 5.763, 17.182], [1.622, 4.374, 17.248], [-5.454, 3.061, 17.199], [-1.515, 1.693, 17.455], [-4.689, 5.274, 17.948], [-0.75, 3.938, 18.191], [-7.778, 2.59, 17.922], [-3.912, 1.245, 17.979], [0.836, 2.153, 18.832], [-3.112, 3.51, 18.825], [3.969, 4.846, 18.525], [0.044, 6.179, 18.649], [-1.581, 1.444, 19.986], [-5.526, 2.932, 19.888], [1.765, 4.467, 19.879], [-2.362, 5.933, 19.803]]}, "structure_relaxed_in_r2scan": {"lattice_angstrom": [[6.291, 5.448, 0.0], [-7.864, 2.724, 0.0], [0.168, -3.572, 34.465]], "species": ["Ni", "Ni", "Ni", "Ga", "Ga", "Ga", "Ga", "Ni", "Ni", "Ni", "Ni", "Ni", "Zr", "Zr", "N", "Zr", "N", "N", "Zr", "N", "Zr", "N", "Ga", "N", "Ga", "N", "Ga", "N", "Ga", "N", "N", "N", "Ga", "N", "Ga", "Ga", "Al", "Al", "Al", "Al", "Al", "Al", "Al", "N", "N", "N", "N", "N", "N", "N", "Ga", "Ga", "Ga", "Ga", "Ga", "Ga", "Ga", "N", "N", "N", "N", "N", "N", "N", "Al", "Al", "Al", "Al", "Al", "Al", "Al", "N", "N", "N", "N", "N", "N", "N", "Ga", "Ga", "Ga", "Ga", "Ga", "Ga", "Ga", "N", "N", "N", "N", "N", "N", "N", "Al", "Al", "Al", "Al", "Al", "Al", "Al", "N", "N", "N", "N", "N", "N", "N", "Ga", "Ga", "Ga", "Ga", "Ga", "Ga", "Ga", "N", "N", "N", "N", "N", "N", "N", "Al", "Al", "Al", "Al", "Al", "Al", "N", "N", "N", "N", "N", "N", "N", "Zr", "Zr", "Zr", "Zr", "Ni", "Ni", "Ni", "Ni", "Ni", "Ga", "Ga", "Ga", "Ga", "Ni", "Ni", "Ni", "Zr", "Zr", "Zr", "Zr", "Ni", "Ni", "Ni", "Ni", "Ga", "Ga", "Ga", "Ga", "Ni", "Ni", "Ni", "Ni", "Zr", "Zr", "Zr", "Zr"], "cartesian_positions_angstrom": [[-0.866, 7.519, -13.324], [3.071, 6.148, -13.088], [-4.024, 4.758, -13.027], [0.698, 5.705, -13.07], [1.47, 1.604, -13.075], [4.629, 4.334, -13.034], [-2.439, 2.977, -12.612], [-0.092, 3.459, -12.72], [-0.865, 1.13, -12.086], [-4.793, 2.452, -12.0], [2.3, 3.864, -12.046], [-1.695, 5.362, -12.072], [-7.283, 2.224, -10.697], [3.235, 5.904, -10.584], [1.331, 6.518, -9.876], [-3.842, 4.896, -10.484], [-0.977, 0.878, -9.977], [-1.8, 5.85, -9.944], [0.141, 4.988, -10.286], [2.672, 3.809, -9.977], [0.765, 2.387, -10.35], [-5.842, 3.669, -9.862], [-1.652, 6.244, -7.935], [-3.233, 5.421, -7.298], [3.057, 3.642, -7.951], [-1.604, 2.67, -7.235], [-6.18, 3.578, -7.888], [-0.016, 5.413, -7.292], [-3.147, 3.527, -8.13], [-1.515, 8.095, -7.324], [3.175, 5.471, -7.375], [1.561, 2.676, -7.235], [-1.453, 0.913, -7.994], [-4.677, 2.692, -7.19], [1.546, 6.402, -7.912], [-0.051, 3.55, -7.918], [-4.703, 2.705, -5.343], [-3.173, 5.419, -5.401], [-1.588, 2.701, -5.37], [-0.005, 5.422, -5.383], [0.01, -0.037, -5.399], [1.563, 2.701, -5.356], [3.158, 5.439, -5.419], [-6.295, 3.606, -4.797], [3.136, 3.627, -4.816], [-3.144, 3.622, -4.784], [-1.582, 6.325, -4.821], [-1.564, 0.877, -4.818], [-0.009, 3.613, -4.801], [1.579, 6.324, -4.813], [-6.291, 3.632, -2.846], [3.145, 3.632, -2.846], [-3.145, 3.632, -2.846], [-1.573, 6.356, -2.846], [-1.573, 0.908, -2.846], [0.0, 3.632, -2.846], [1.573, 6.356, -2.846], [-4.718, 2.724, -2.178], [-3.145, 5.448, -2.178], [-1.573, 2.724, -2.178], [0.0, 5.448, -2.178], [0.0, 0.0, -2.178], [1.573, 2.724, -2.178], [3.145, 5.448, -2.178], [-4.718, 2.724, -0.286], [-3.145, 5.448, -0.286], [-1.573, 2.724, -0.286], [0.0, 5.448, -0.286], [0.0, 0.0, -0.286], [1.573, 2.724, -0.286], [3.145, 5.448, -0.286], [-6.291, 3.632, 0.286], [3.145, 3.632, 0.286], [-3.145, 3.632, 0.286], [-1.573, 6.356, 0.286], [-1.573, 0.908, 0.286], [0.0, 3.632, 0.286], [1.573, 6.356, 0.286], [-6.291, 3.632, 2.252], [3.145, 3.632, 2.252], [-3.145, 3.632, 2.252], [-1.573, 6.356, 2.252], [-1.573, 0.908, 2.252], [0.0, 3.632, 2.252], [1.573, 6.356, 2.252], [-4.718, 2.724, 2.919], [-3.145, 5.448, 2.919], [-1.573, 2.724, 2.919], [0.0, 5.448, 2.919], [0.0, 0.0, 2.919], [1.573, 2.724, 2.919], [3.145, 5.448, 2.919], [-4.723, 2.726, 4.814], [-3.139, 5.448, 4.815], [-1.573, 2.715, 4.815], [-0.002, 5.447, 4.816], [0.002, -0.003, 4.824], [1.573, 2.717, 4.815], [3.148, 5.447, 4.815], [-6.286, 3.635, 5.384], [3.145, 3.627, 5.388], [-3.146, 3.629, 5.381], [-1.569, 6.348, 5.38], [-1.578, 0.903, 5.378], [-0.0, 3.629, 5.388], [1.575, 6.356, 5.39], [-3.146, 3.626, 7.332], [1.586, 6.365, 7.348], [3.144, 3.61, 7.346], [-0.008, 3.628, 7.346], [-1.559, 6.404, 7.363], [-6.342, 3.612, 7.37], [-1.531, 0.859, 7.358], [-1.572, 8.166, 8.019], [-3.124, 5.441, 7.993], [-4.726, 2.741, 8.012], [0.012, 5.45, 8.002], [-1.584, 2.696, 7.984], [3.148, 5.428, 8.009], [1.561, 2.721, 8.022], [-3.108, 5.439, 9.855], [-4.737, 2.777, 9.881], [-1.596, 2.657, 9.841], [0.07, 5.488, 9.866], [3.156, 5.348, 9.876], [1.509, 2.746, 9.901], [1.613, 6.395, 10.484], [-0.068, 3.637, 10.474], [3.166, 3.559, 10.493], [-3.119, 3.627, 10.531], [-1.53, 6.125, 10.696], [-6.114, 3.779, 10.748], [-1.785, 0.968, 10.713], [-1.57, 8.159, 11.325], [-4.818, 4.942, 12.29], [-3.428, 1.482, 12.195], [-1.257, 4.426, 12.126], [0.028, 6.229, 13.591], [3.905, 4.857, 13.54], [0.83, 2.129, 13.612], [-3.157, 3.541, 13.652], [-1.569, 8.039, 13.922], [1.61, 4.384, 14.164], [-1.513, 1.71, 14.376], [-5.5, 3.022, 14.425], [-2.394, 5.802, 14.435], [3.139, 2.592, 15.048], [-0.732, 3.972, 14.602], [2.363, 6.648, 14.734], [0.756, 2.121, 16.119], [-3.03, 3.457, 16.162], [4.012, 4.944, 16.029], [0.002, 6.165, 16.076], [-2.306, 5.782, 17.244], [1.64, 4.388, 17.226], [-5.448, 3.027, 17.208], [-1.489, 1.683, 17.34], [-4.669, 5.295, 17.888], [-0.722, 3.952, 18.109], [-7.771, 2.576, 17.98], [-3.895, 1.22, 17.936], [0.835, 2.142, 18.75], [-3.078, 3.484, 18.74], [3.989, 4.85, 18.564], [0.06, 6.187, 18.714], [-1.543, 1.529, 19.902], [-5.44, 3.033, 19.849], [1.782, 4.425, 19.897], [-2.372, 5.867, 19.859]]}}, {"contact_face": "(111)", "contact_strains_percent": [-2.9, -2.9], "area_angstrom2": 60.0, "formula": "Al26Ga40N61Ni24Zr17", "electron_barrier_eV": 2.18, "hole_barrier_eV": 2.0, "interface_energy_J_per_m2": 0.4, "rough_electron_barrier_at_the_opposite_face_eV": 1.7, "k_mesh": [4, 4, 1], "largest_force_eV_per_angstrom": 0.077, "relaxation_settled": true, "thickest_mixed_layer_angstrom": 0.6, "contact_atoms": 53, "contact_atoms_over_3.6_angstrom_from_the_semiconductors": 33, "structure_from_the_learned_potential": {"lattice_angstrom": [[6.291, 5.448, 0.0], [-7.864, 2.724, 0.0], [-3.983, -2.321, 34.488]], "species": ["Ni", "Ni", "Ni", "Ga", "Ni", "Ga", "Ga", "Ga", "Ni", "Ni", "Ni", "Ni", "Zr", "Zr", "Zr", "Zr", "N", "N", "N", "N", "N", "Zr", "N", "Ga", "Ga", "Ga", "N", "N", "N", "N", "N", "Ga", "N", "Ga", "Ga", "Ga", "Al", "Al", "Al", "Al", "Al", "Al", "Al", "N", "N", "N", "N", "N", "N", "N", "Ga", "Ga", "Ga", "Ga", "Ga", "Ga", "Ga", "N", "N", "N", "N", "N", "N", "N", "Al", "Al", "Al", "Al", "Al", "Al", "Al", "N", "N", "N", "N", "N", "N", "N", "Ga", "Ga", "Ga", "Ga", "Ga", "Ga", "Ga", "N", "N", "N", "N", "N", "N", "N", "Al", "Al", "Al", "Al", "Al", "Al", "Al", "N", "N", "N", "N", "N", "N", "N", "Ga", "Ga", "Ga", "Ga", "Ga", "Ga", "Ga", "N", "N", "N", "N", "N", "N", "N", "Al", "Al", "Al", "Al", "Al", "N", "N", "N", "N", "N", "N", "N", "Zr", "Zr", "Zr", "Zr", "Ni", "Ni", "Ni", "Ni", "Ga", "Ni", "Ga", "Ga", "Ni", "Ga", "Ni", "Ni", "Zr", "Zr", "Zr", "Zr", "Ni", "Ni", "Ni", "Ni", "Ga", "Ga", "Ga", "Ga", "Ni", "Ni", "Ni", "Ni", "Zr", "Zr", "Zr", "Zr"], "cartesian_positions_angstrom": [[-4.016, 4.731, -13.566], [-0.1, 3.391, -13.375], [-0.855, 7.455, -13.77], [-0.877, 1.083, -13.272], [3.038, 6.124, -13.263], [-1.608, 5.203, -13.143], [-4.852, 2.409, -13.003], [2.236, 3.899, -12.902], [-6.344, 4.277, -12.486], [-3.15, 6.95, -12.488], [-2.51, 2.958, -12.158], [0.58, 5.557, -11.885], [-4.176, 4.819, -10.959], [-0.048, 2.815, -10.793], [-1.005, 7.948, -10.941], [3.629, 5.728, -10.726], [-2.669, 3.651, -10.086], [-6.115, 4.309, -10.158], [-2.874, 6.574, -10.556], [0.298, 6.511, -10.137], [-0.929, 1.111, -10.032], [-1.37, 5.302, -9.651], [2.992, 5.646, -8.733], [1.305, 6.523, -8.443], [-1.541, 1.035, -8.154], [3.12, 4.14, -7.452], [-3.188, 5.485, -7.388], [-4.769, 2.764, -7.475], [-0.011, 5.52, -7.358], [-1.614, 2.73, -7.275], [1.628, 2.855, -7.247], [-6.219, 3.88, -8.158], [0.014, 0.228, -7.313], [-3.136, 3.581, -8.076], [0.056, 3.609, -8.056], [-1.618, 6.54, -7.218], [-4.728, 2.706, -5.495], [-3.203, 5.39, -5.39], [-1.595, 2.732, -5.404], [0.074, 5.421, -5.42], [0.003, 0.155, -5.365], [1.566, 2.728, -5.368], [3.177, 5.398, -5.309], [-6.262, 3.636, -4.829], [3.148, 3.567, -4.742], [-3.172, 3.61, -4.852], [-1.578, 6.394, -5.008], [-1.582, 0.934, -4.791], [-0.014, 3.638, -4.826], [1.594, 6.356, -4.854], [-6.291, 3.632, -2.846], [3.145, 3.632, -2.846], [-3.145, 3.632, -2.846], [-1.573, 6.356, -2.846], [-1.573, 0.908, -2.846], [0.0, 3.632, -2.846], [1.573, 6.356, -2.846], [-4.718, 2.724, -2.178], [-3.145, 5.448, -2.178], [-1.573, 2.724, -2.178], [0.0, 5.448, -2.178], [0.0, 0.0, -2.178], [1.573, 2.724, -2.178], [3.145, 5.448, -2.178], [-4.718, 2.724, -0.286], [-3.145, 5.448, -0.286], [-1.573, 2.724, -0.286], [0.0, 5.448, -0.286], [0.0, 0.0, -0.286], [1.573, 2.724, -0.286], [3.145, 5.448, -0.286], [-6.291, 3.632, 0.286], [3.145, 3.632, 0.286], [-3.145, 3.632, 0.286], [-1.573, 6.356, 0.286], [-1.573, 0.908, 0.286], [0.0, 3.632, 0.286], [1.573, 6.356, 0.286], [-6.291, 3.632, 2.252], [3.145, 3.632, 2.252], [-3.145, 3.632, 2.252], [-1.573, 6.356, 2.252], [-1.573, 0.908, 2.252], [0.0, 3.632, 2.252], [1.573, 6.356, 2.252], [-4.718, 2.724, 2.919], [-3.145, 5.448, 2.919], [-1.573, 2.724, 2.919], [0.0, 5.448, 2.919], [0.0, 0.0, 2.919], [1.573, 2.724, 2.919], [3.145, 5.448, 2.919], [-4.721, 2.724, 4.811], [-3.142, 5.455, 4.812], [-1.574, 2.718, 4.809], [0.002, 5.453, 4.815], [0.004, 0.001, 4.814], [1.577, 2.719, 4.814], [3.144, 5.451, 4.814], [-6.283, 3.632, 5.389], [3.143, 3.636, 5.405], [-3.147, 3.634, 5.378], [-1.572, 6.353, 5.374], [-1.579, 0.904, 5.38], [-0.0, 3.629, 5.376], [1.578, 6.36, 5.413], [-3.159, 3.633, 7.318], [-1.565, 6.415, 7.339], [-0.006, 3.639, 7.316], [-1.529, 0.852, 7.34], [3.142, 3.638, 7.361], [-6.328, 3.601, 7.366], [1.583, 6.38, 7.383], [3.157, 5.458, 8.084], [0.001, -0.001, 8.027], [-0.011, 5.45, 7.977], [-1.586, 2.695, 7.96], [-3.128, 5.45, 7.985], [1.559, 2.72, 8.001], [-4.712, 2.761, 8.056], [-1.535, 2.632, 9.783], [-0.005, 5.488, 9.839], [-3.088, 5.424, 9.828], [1.483, 2.702, 9.851], [-4.687, 2.755, 9.949], [-0.042, 3.656, 10.41], [1.423, 6.45, 10.476], [-3.069, 3.652, 10.539], [3.146, 3.421, 10.515], [-6.078, 3.771, 10.751], [-1.574, 6.068, 10.721], [-1.495, 1.132, 10.944], [3.142, 5.484, 10.254], [-1.427, 8.074, 11.409], [-1.427, 4.094, 12.008], [-4.842, 4.88, 12.209], [-1.712, 1.545, 13.012], [1.328, 4.16, 13.342], [-2.64, 5.624, 13.532], [-5.715, 2.836, 13.471], [0.597, 1.983, 14.067], [2.162, 6.498, 13.965], [-0.219, 6.022, 13.936], [3.683, 4.673, 13.821], [-1.783, 7.867, 14.1], [-3.357, 3.343, 14.236], [-0.982, 3.735, 14.668], [-4.954, 5.172, 15.088], [-1.851, 1.359, 15.654], [-5.731, 2.715, 15.892], [1.406, 4.488, 15.803], [-2.466, 5.746, 15.943], [-0.182, 6.075, 17.221], [3.714, 4.672, 17.031], [-3.34, 3.38, 16.947], [0.63, 2.047, 16.751], [-0.966, 3.785, 17.562], [-4.92, 5.132, 17.766], [2.173, 6.566, 17.837], [-1.724, 7.914, 17.784], [-1.747, 1.554, 18.176], [-5.654, 2.92, 18.585], [1.394, 4.242, 18.435], [-2.565, 5.582, 18.526], [3.809, 4.829, 19.566], [-0.196, 6.003, 19.736], [0.468, 2.014, 19.502], [-3.164, 3.267, 19.682]]}, "structure_relaxed_in_r2scan": {"lattice_angstrom": [[6.291, 5.448, 0.0], [-7.864, 2.724, 0.0], [-4.342, -2.212, 34.272]], "species": ["Ni", "Ni", "Ni", "Ga", "Ni", "Ga", "Ga", "Ga", "Ni", "Ni", "Ni", "Ni", "Zr", "Zr", "Zr", "Zr", "N", "N", "N", "N", "N", "Zr", "N", "Ga", "Ga", "Ga", "N", "N", "N", "N", "N", "Ga", "N", "Ga", "Ga", "Ga", "Al", "Al", "Al", "Al", "Al", "Al", "Al", "N", "N", "N", "N", "N", "N", "N", "Ga", "Ga", "Ga", "Ga", "Ga", "Ga", "Ga", "N", "N", "N", "N", "N", "N", "N", "Al", "Al", "Al", "Al", "Al", "Al", "Al", "N", "N", "N", "N", "N", "N", "N", "Ga", "Ga", "Ga", "Ga", "Ga", "Ga", "Ga", "N", "N", "N", "N", "N", "N", "N", "Al", "Al", "Al", "Al", "Al", "Al", "Al", "N", "N", "N", "N", "N", "N", "N", "Ga", "Ga", "Ga", "Ga", "Ga", "Ga", "Ga", "N", "N", "N", "N", "N", "N", "N", "Al", "Al", "Al", "Al", "Al", "N", "N", "N", "N", "N", "N", "N", "Zr", "Zr", "Zr", "Zr", "Ni", "Ni", "Ni", "Ni", "Ga", "Ni", "Ga", "Ga", "Ni", "Ga", "Ni", "Ni", "Zr", "Zr", "Zr", "Zr", "Ni", "Ni", "Ni", "Ni", "Ga", "Ga", "Ga", "Ga", "Ni", "Ni", "Ni", "Ni", "Zr", "Zr", "Zr", "Zr"], "cartesian_positions_angstrom": [[-3.755, 4.746, -13.256], [0.112, 3.33, -12.799], [-0.542, 7.417, -13.486], [-0.556, 0.993, -13.084], [3.381, 6.054, -13.027], [-1.368, 5.19, -13.199], [-4.496, 2.442, -13.075], [2.534, 3.799, -12.88], [-6.086, 4.257, -12.238], [-2.806, 6.878, -11.991], [-2.314, 3.041, -12.002], [0.968, 5.641, -12.255], [-4.096, 4.912, -10.592], [-0.251, 2.034, -10.447], [-0.135, 7.543, -10.835], [3.115, 5.56, -10.535], [-2.622, 3.662, -9.948], [-6.117, 3.993, -9.979], [-1.837, 6.488, -10.084], [1.122, 6.073, -9.977], [-1.596, 0.89, -9.626], [-0.846, 4.761, -10.407], [3.048, 5.45, -7.278], [1.457, 6.333, -7.972], [-1.617, 0.92, -7.748], [3.083, 3.66, -8.12], [-3.206, 5.443, -7.322], [-4.719, 2.722, -7.361], [-0.118, 5.457, -7.318], [-1.593, 2.733, -7.169], [1.568, 2.758, -7.243], [-6.27, 3.708, -7.937], [0.024, 0.021, -7.271], [-3.081, 3.596, -7.978], [-0.022, 3.587, -7.968], [-1.7, 6.422, -7.986], [-4.731, 2.726, -5.416], [-3.186, 5.453, -5.41], [-1.594, 2.739, -5.322], [-0.051, 5.449, -5.402], [-0.001, -0.001, -5.368], [1.56, 2.74, -5.37], [3.094, 5.439, -5.38], [-6.297, 3.637, -4.816], [3.128, 3.638, -4.799], [-3.179, 3.642, -4.806], [-1.609, 6.356, -4.815], [-1.597, 0.897, -4.813], [-0.013, 3.645, -4.794], [1.531, 6.363, -4.827], [-6.291, 3.632, -2.846], [3.145, 3.632, -2.846], [-3.145, 3.632, -2.846], [-1.573, 6.356, -2.846], [-1.573, 0.908, -2.846], [0.0, 3.632, -2.846], [1.573, 6.356, -2.846], [-4.718, 2.724, -2.178], [-3.145, 5.448, -2.178], [-1.573, 2.724, -2.178], [0.0, 5.448, -2.178], [0.0, 0.0, -2.178], [1.573, 2.724, -2.178], [3.145, 5.448, -2.178], [-4.718, 2.724, -0.286], [-3.145, 5.448, -0.286], [-1.573, 2.724, -0.286], [0.0, 5.448, -0.286], [0.0, 0.0, -0.286], [1.573, 2.724, -0.286], [3.145, 5.448, -0.286], [-6.291, 3.632, 0.286], [3.145, 3.632, 0.286], [-3.145, 3.632, 0.286], [-1.573, 6.356, 0.286], [-1.573, 0.908, 0.286], [0.0, 3.632, 0.286], [1.573, 6.356, 0.286], [-6.291, 3.632, 2.252], [3.145, 3.632, 2.252], [-3.145, 3.632, 2.252], [-1.573, 6.356, 2.252], [-1.573, 0.908, 2.252], [0.0, 3.632, 2.252], [1.573, 6.356, 2.252], [-4.718, 2.724, 2.919], [-3.145, 5.448, 2.919], [-1.573, 2.724, 2.919], [0.0, 5.448, 2.919], [0.0, 0.0, 2.919], [1.573, 2.724, 2.919], [3.145, 5.448, 2.919], [-4.719, 2.72, 4.813], [-3.141, 5.448, 4.815], [-1.573, 2.713, 4.811], [0.003, 5.448, 4.818], [0.006, -0.006, 4.817], [1.579, 2.713, 4.814], [3.144, 5.447, 4.815], [-6.281, 3.627, 5.387], [3.145, 3.633, 5.402], [-3.145, 3.627, 5.379], [-1.57, 6.348, 5.372], [-1.577, 0.897, 5.375], [0.004, 3.624, 5.372], [1.579, 6.357, 5.41], [-3.154, 3.619, 7.327], [-1.562, 6.4, 7.346], [0.005, 3.624, 7.316], [-1.524, 0.838, 7.342], [3.146, 3.628, 7.365], [-6.318, 3.587, 7.372], [1.589, 6.373, 7.388], [3.161, 5.446, 8.081], [0.009, -0.014, 8.028], [-0.004, 5.436, 7.97], [-1.572, 2.682, 7.945], [-3.127, 5.439, 7.979], [1.566, 2.702, 8.003], [-4.707, 2.749, 8.066], [-1.513, 2.619, 9.774], [0.001, 5.471, 9.836], [-3.097, 5.384, 9.829], [1.494, 2.67, 9.862], [-4.67, 2.751, 9.983], [-0.016, 3.641, 10.413], [1.432, 6.432, 10.458], [-3.029, 3.61, 10.498], [3.145, 3.41, 10.494], [-6.06, 3.754, 10.8], [-1.579, 6.049, 10.691], [-1.479, 1.108, 10.905], [3.144, 5.466, 10.258], [-1.428, 8.046, 11.359], [-1.432, 4.093, 11.986], [-4.895, 5.007, 12.29], [-1.755, 1.558, 12.967], [1.332, 4.196, 13.353], [-2.61, 5.704, 13.454], [-5.729, 2.892, 13.37], [0.587, 2.018, 14.132], [2.151, 6.547, 13.924], [-0.225, 6.065, 13.937], [3.673, 4.706, 13.944], [-1.791, 7.921, 14.043], [-3.374, 3.405, 14.2], [-0.988, 3.771, 14.637], [-4.958, 5.216, 15.082], [-1.84, 1.413, 15.637], [-5.782, 2.765, 15.812], [1.366, 4.506, 15.81], [-2.483, 5.799, 15.897], [-0.221, 6.123, 17.177], [3.69, 4.722, 17.01], [-3.399, 3.425, 16.838], [0.598, 2.049, 16.858], [-1.001, 3.818, 17.523], [-4.939, 5.191, 17.732], [2.151, 6.61, 17.737], [-1.75, 7.961, 17.82], [-1.768, 1.584, 18.221], [-5.688, 2.965, 18.492], [1.378, 4.288, 18.448], [-2.547, 5.662, 18.479], [3.729, 4.86, 19.573], [-0.167, 6.062, 19.701], [0.446, 2.078, 19.588], [-3.235, 3.342, 19.532]]}}], "notes_on_the_results": {"notes": ["in cell 2 one or more of the contact's atoms have at least four N neighbours, as in their nitride, which the mixed layer's thickness can miss; the barrier is that of this reacted interface", "the search could add or remove atoms at the chemical potentials given, as if from a reservoir, and the interface energy includes what that gained; had the two crystals been their only source, with pure elements left over or the alloy's proportions shifted, the same cells would give 1.92 J/m², or less if those elements reacted in turn"]}, "run_times": ["structure search with the learned potential PET-MAD, 2 runs (168 to 169 atoms): 1,056 to 1,063 s each on 16 vCPUs (AMD EPYC).", "r²SCAN relaxation in our DFT code, 2 runs (168 to 169 atoms): 338 to 374 s each on 16 vCPUs (AMD EPYC).", "r²SCAN single point in our DFT code (169 atoms): 1,094 s on 16 vCPUs (AMD EPYC).", "r²SCAN single point in our DFT code (168 atoms): 177 s on 16 vCPUs (AMD EPYC)."]}